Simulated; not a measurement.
{"series": "CCN* → C2* + N*, on the clean faces of conductors", "what_changes": "the face", "about": "These values are gathered from the members' own records, and the series may have further members that aren't given here. A pair of members is compared in the methods that have both. The methods disagree on it if two put it in opposite orders, each by more than any stated margin, and it's otherwise too close to tell if one is within that margin. Signs are counted likewise. A percentage is null where the mean size is within the margin. Agreement between methods doesn't show that they're right.", "quantities": [{"quantity": "the reaction's energy, in eV", "methods_and_checks": ["Plane-wave PAW DFT. rev-vdW-DF2 made the structures and vibrations, from starts that learned potentials proposed, and r²SCAN+rVV10, optB88-vdW and RPBE are single points on those structures. optB88-vdW is close kin to rev-vdW-DF2, so their agreement shows little, and RPBE has no dispersion, so it binds large fragments too weakly. A star marks what is adsorbed. Each fragment is alone in its cell on a clean face, where a film that grows is crowded and rough. Energies are electronic, with no zero-point energy unless they say so. Against 9 binding energies of H, O and small molecules on Ru, Rh and Ir, derived from measurements, the mean absolute error was 0.33 eV (29% of the mean size) in rev-vdW-DF2, 0.49 (43%) in r²SCAN+rVV10, 0.33 (29%) in optB88-vdW and 0.29 (25%) in RPBE. In rev-vdW-DF2, all of them were too strong. RPBE's error is mostly that of NH₃ and two alkanes, which it binds too weakly or not at all. In rev-vdW-DF2, 7 differences between them of over 0.2 eV (0.61 on average) were 25% off, and 100% had the right sign. So rev-vdW-DF2 missed our pass mark (0.2 eV and 25%, with differences under 50% off and 85% right in sign). Trends between faces are barely tested. No measured case had a halogen, a precursor or a large ligand, or was on Mo or a compound. No measured case had B, Si, P, a bare cluster or a C–C scission, and the error in an energy of formation grows with each atom."], "members": [{"member": "Al₃Sc(111)", "note": "C2* moves an atom of the slab by 0.87 Å, so it doesn't simply lie on the face as that was cut.", "rev-vdW-DF2": -0.43, "r²SCAN+rVV10": -0.41, "optB88-vdW": -0.6, "RPBE": -0.1}, {"member": "Al₃Ta(110)", "rev-vdW-DF2": 0.35, "r²SCAN+rVV10": 0.44, "optB88-vdW": 0.31, "RPBE": 0.57}, {"member": "Al₃Ti(110)", "rev-vdW-DF2": 0.16, "r²SCAN+rVV10": 0.31, "optB88-vdW": 0.08, "RPBE": 0.31}, {"member": "C54-TiSi₂(111)", "note": "CCN* moves an atom of the slab by 0.76 Å, so it doesn't simply lie on the face as that was cut.", "rev-vdW-DF2": -0.25, "r²SCAN+rVV10": -0.17, "optB88-vdW": -0.22, "RPBE": -0.14}, {"member": "CoAl(110)", "note": "C2* had the program's warning on its electronic state: unconfirmed nonmagnetic state.", "rev-vdW-DF2": -0.36, "r²SCAN+rVV10": -0.52, "optB88-vdW": -0.35, "RPBE": 0.31}, {"member": "CoSi(100)", "note": "N* has a moment, but r²SCAN+rVV10 would make the whole slab a magnet. So that method ran without spin, and its energy includes rev-vdW-DF2's change with spin, of -0.01 eV.", "rev-vdW-DF2": 0.49, "r²SCAN+rVV10": 0.32, "optB88-vdW": 0.54, "RPBE": 0.63}, {"member": "CoSi₂(111)", "note": "N* moves an atom of the slab by 0.81 Å, so it doesn't simply lie on the face as that was cut.", "rev-vdW-DF2": 0.78, "r²SCAN+rVV10": 0.62, "optB88-vdW": 0.75, "RPBE": 1.12}, {"member": "CsCl-type RuSi(110)", "rev-vdW-DF2": 0.51, "r²SCAN+rVV10": 0.5, "optB88-vdW": 0.49, "RPBE": 0.94}, {"member": "Ir(111)", "rev-vdW-DF2": 0.58, "r²SCAN+rVV10": 0.36, "optB88-vdW": 0.8, "RPBE": 1.05}, {"member": "Ir(211)", "rev-vdW-DF2": -0.79, "r²SCAN+rVV10": -0.93, "optB88-vdW": -0.67, "RPBE": -0.75}, {"member": "IrAl(110)", "rev-vdW-DF2": -0.16, "r²SCAN+rVV10": -0.5, "optB88-vdW": -0.14, "RPBE": 0.38}, {"member": "IrSi(011)", "rev-vdW-DF2": 1.38, "r²SCAN+rVV10": 1.47, "optB88-vdW": 1.29, "RPBE": 1.43}, {"member": "MnP-type RhSi(011)", "rev-vdW-DF2": 1.33, "r²SCAN+rVV10": 1.24, "optB88-vdW": 1.3, "RPBE": 1.29}, {"member": "Mo₃Si(110)", "rev-vdW-DF2": -0.08, "r²SCAN+rVV10": -0.01, "optB88-vdW": -0.05, "RPBE": 0.16}, {"member": "NbSi₂(10-12)", "note": "CCN* moves an atom of the slab by 1.07 Å, so it doesn't simply lie on the face as that was cut. N* moves an atom of the slab by 0.78 Å, so it doesn't simply lie on the face as that was cut.", "rev-vdW-DF2": -0.11, "r²SCAN+rVV10": -0.12, "optB88-vdW": -0.14, "RPBE": -0.11}, {"member": "NiAl(110)", "rev-vdW-DF2": -0.27, "r²SCAN+rVV10": -0.54, "optB88-vdW": -0.3, "RPBE": 0.33}, {"member": "NiSi(111)", "rev-vdW-DF2": 0.3, "r²SCAN+rVV10": 0.32, "optB88-vdW": 0.24, "RPBE": 0.23}, {"member": "NiSi₂(111)", "rev-vdW-DF2": 1.32, "r²SCAN+rVV10": 1.54, "optB88-vdW": 1.17, "RPBE": 1.42}, {"member": "PtSi(011)", "note": "N* moves an atom of the slab by 1.58 Å, so it doesn't simply lie on the face as that was cut.", "rev-vdW-DF2": 1.91, "r²SCAN+rVV10": 1.93, "optB88-vdW": 1.81, "RPBE": 1.96}, {"member": "Rh(111)", "rev-vdW-DF2": 0.17, "r²SCAN+rVV10": -0.06, "optB88-vdW": 0.37, "RPBE": 0.66}, {"member": "Rh(211)", "rev-vdW-DF2": -0.6, "r²SCAN+rVV10": -0.71, "optB88-vdW": -0.51, "RPBE": -0.5}, {"member": "RhAl(110)", "rev-vdW-DF2": -0.14, "r²SCAN+rVV10": -0.36, "optB88-vdW": -0.1, "RPBE": 0.43}, {"member": "Ru(0001)", "rev-vdW-DF2": -0.94, "r²SCAN+rVV10": -1.16, "optB88-vdW": -0.75, "RPBE": -0.44}, {"member": "Ru(10-15)", "rev-vdW-DF2": -0.95, "r²SCAN+rVV10": -1.01, "optB88-vdW": -0.89, "RPBE": -0.86}, {"member": "RuAl(100)", "rev-vdW-DF2": 0.41, "r²SCAN+rVV10": 0.42, "optB88-vdW": 0.38, "RPBE": 0.57}, {"member": "TaSi₂(10-12)", "note": "CCN* moves an atom of the slab by 0.92 Å, so it doesn't simply lie on the face as that was cut. N* moves an atom of the slab by 0.77 Å, so it doesn't simply lie on the face as that was cut.", "rev-vdW-DF2": -0.33, "r²SCAN+rVV10": -0.17, "optB88-vdW": -0.38, "RPBE": -0.27}, {"member": "tetragonal MoSi₂(112)", "note": "N* moves distant atoms of the slab by up to 0.46 Å, so its energy may include a change of the face itself.", "rev-vdW-DF2": 0.38, "r²SCAN+rVV10": 0.45, "optB88-vdW": 0.3, "RPBE": 0.61}, {"member": "tetragonal WSi₂(112)", "rev-vdW-DF2": 0.38, "r²SCAN+rVV10": 0.45, "optB88-vdW": 0.3, "RPBE": 0.6}, {"member": "γ-TiAl(110)", "rev-vdW-DF2": -0.8, "r²SCAN+rVV10": -0.87, "optB88-vdW": -0.96, "RPBE": -0.69}, {"member": "δ-Ni₂Si(100)", "rev-vdW-DF2": 0.11, "r²SCAN+rVV10": -0.02, "optB88-vdW": 0.22, "RPBE": 0.39}, {"member": "θ-CuAl₂(001)", "rev-vdW-DF2": -0.15, "r²SCAN+rVV10": -0.1, "optB88-vdW": -0.25, "RPBE": 0.1}], "agreement": {"margin": 0.05, "all methods but RPBE": {"on_each_member's_sign": {"agree": 28, "disagree": 1, "too_close_to_tell": 2}, "on_each_pair's_order": {"agree": 392, "disagree": 32, "too_close_to_tell": 41}}, "all methods": {"on_each_member's_sign": {"agree": 23, "disagree": 7, "too_close_to_tell": 1}, "on_each_pair's_order": {"agree": 369, "disagree": 58, "too_close_to_tell": 38}}, "r²SCAN+rVV10 against rev-vdW-DF2": {"on_each_member's_sign": {"agree": 28, "disagree": 1, "too_close_to_tell": 2}, "on_each_pair's_order": {"agree": 405, "disagree": 18, "too_close_to_tell": 42}, "mean_difference": -0.0481, "mean_absolute_difference_as_percent_of_the_mean_size": 22.0, "mean_absolute_difference_in_changes_between_members_as_percent_of_their_mean_size": 20.7}, "optB88-vdW against rev-vdW-DF2": {"on_each_member's_sign": {"agree": 30, "disagree": 0, "too_close_to_tell": 1}, "on_each_pair's_order": {"agree": 429, "disagree": 7, "too_close_to_tell": 29}, "mean_difference": -0.00516, "mean_absolute_difference_as_percent_of_the_mean_size": 14.8, "mean_absolute_difference_in_changes_between_members_as_percent_of_their_mean_size": 14.5}, "RPBE against rev-vdW-DF2": {"on_each_member's_sign": {"agree": 25, "disagree": 6}, "on_each_pair's_order": {"agree": 403, "disagree": 25, "too_close_to_tell": 37}, "mean_difference": 0.24, "mean_absolute_difference_as_percent_of_the_mean_size": 45.2, "mean_absolute_difference_in_changes_between_members_as_percent_of_their_mean_size": 29.6}}}, {"quantity": "the barrier, as the rise from the reactants to the highest of them, the top and the products, in eV", "methods_and_checks": ["Plane-wave PAW DFT. rev-vdW-DF2 made the structures and vibrations, from starts that learned potentials proposed, and r²SCAN+rVV10, optB88-vdW and RPBE are single points on those structures. optB88-vdW is close kin to rev-vdW-DF2, so their agreement shows little, and RPBE has no dispersion, so it binds large fragments too weakly. A star marks what is adsorbed. Each fragment is alone in its cell on a clean face, where a film that grows is crowded and rough. Energies are electronic, with no zero-point energy unless they say so. Against 15 barriers of small molecules on Ru, Rh, Ir and NiAl, derived from measurements (three are those of functionals that match molecular beams, one of them RPBE), the mean absolute error was 0.41 eV (46% of the mean size) in rev-vdW-DF2, 0.50 (55%) in r²SCAN+rVV10, 0.35 (39%) in optB88-vdW and 0.16 (18%) in RPBE. On average rev-vdW-DF2 put the 7 from the gas 0.56 eV (77%) too low, the 5 splittings on the surface 0.29 eV (31%) too low and the 3 recombinations 0.28 eV (22%) too high. In rev-vdW-DF2, 29 differences between them of over 0.2 eV (0.87 on average) were 58% off, and 86% had the right sign. So rev-vdW-DF2 missed our pass mark (0.2 eV and 25%, with differences under 50% off and 85% right in sign). RPBE met it. Trends between faces are barely tested. No measured case had a halogen, a precursor or a large ligand, or was on Mo or a silicide. No measured case had B, Si, P, a bare cluster or a C–C scission, and the error in an energy of formation grows with each atom."], "members": [{"member": "Al₃Sc(111)", "note": "C2* moves an atom of the slab by 0.87 Å, so it doesn't simply lie on the face as that was cut. The top moves an atom of the slab by 1.31 Å, so it doesn't simply lie on the face as that was cut.", "rev-vdW-DF2": 0.94, "r²SCAN+rVV10": 1.0, "optB88-vdW": 0.8, "RPBE": 1.22}, {"member": "Al₃Ta(110)", "rev-vdW-DF2": 1.42, "r²SCAN+rVV10": 1.46, "optB88-vdW": 1.41, "RPBE": 1.55}, {"member": "Al₃Ti(110)", "rev-vdW-DF2": 1.47, "r²SCAN+rVV10": 1.76, "optB88-vdW": 1.42, "RPBE": 1.79}, {"member": "C54-TiSi₂(111)", "note": "CCN* moves an atom of the slab by 0.76 Å, so it doesn't simply lie on the face as that was cut. The top moves an atom of the slab by 0.77 Å, so it doesn't simply lie on the face as that was cut. ", "rev-vdW-DF2": 1.3, "r²SCAN+rVV10": 1.38, "optB88-vdW": 1.23, "RPBE": 1.33}, {"member": "CoAl(110)", "note": "C2* had the program's warning on its electronic state: unconfirmed nonmagnetic state.", "rev-vdW-DF2": 1.42, "r²SCAN+rVV10": 1.46, "optB88-vdW": 1.48, "RPBE": 1.89}, {"member": "CoSi(100)", "note": "N* has a moment, but r²SCAN+rVV10 would make the whole slab a magnet. So that method ran without spin, and its energy includes rev-vdW-DF2's change with spin, of -0.01 eV.", "rev-vdW-DF2": 1.36, "r²SCAN+rVV10": 1.39, "optB88-vdW": 1.47, "RPBE": 1.64}, {"member": "CoSi₂(111)", "note": "N* moves an atom of the slab by 0.81 Å, so it doesn't simply lie on the face as that was cut. The top moves an atom of the slab by 0.94 Å, so it doesn't simply lie on the face as that was cut.", "rev-vdW-DF2": 1.16, "r²SCAN+rVV10": 1.14, "optB88-vdW": 1.2, "RPBE": 1.49}, {"member": "CsCl-type RuSi(110)", "rev-vdW-DF2": 2.11, "r²SCAN+rVV10": 2.23, "optB88-vdW": 2.09, "RPBE": 2.49}, {"member": "Ir(111)", "rev-vdW-DF2": 2.42, "r²SCAN+rVV10": 2.39, "optB88-vdW": 2.56, "RPBE": 2.82}, {"member": "Ir(211)", "rev-vdW-DF2": 1.49, "r²SCAN+rVV10": 1.52, "optB88-vdW": 1.58, "RPBE": 1.63}, {"member": "IrAl(110)", "rev-vdW-DF2": 1.98, "r²SCAN+rVV10": 1.91, "optB88-vdW": 2.07, "RPBE": 2.42}, {"member": "IrSi(011)", "rev-vdW-DF2": 2.81, "r²SCAN+rVV10": 3.16, "optB88-vdW": 2.72, "RPBE": 2.82}, {"member": "MnP-type RhSi(011)", "rev-vdW-DF2": 2.46, "r²SCAN+rVV10": 2.59, "optB88-vdW": 2.46, "RPBE": 2.59}, {"member": "Mo₃Si(110)", "rev-vdW-DF2": 1.01, "r²SCAN+rVV10": 1.11, "optB88-vdW": 1.06, "RPBE": 1.34}, {"member": "NbSi₂(10-12)", "note": "CCN* moves an atom of the slab by 1.07 Å, so it doesn't simply lie on the face as that was cut. N* moves an atom of the slab by 0.78 Å, so it doesn't simply lie on the face as that was cut.", "rev-vdW-DF2": 1.14, "r²SCAN+rVV10": 1.17, "optB88-vdW": 1.13, "RPBE": 1.13}, {"member": "NiAl(110)", "rev-vdW-DF2": 1.88, "r²SCAN+rVV10": 1.76, "optB88-vdW": 1.94, "RPBE": 2.34}, {"member": "NiSi(111)", "rev-vdW-DF2": 1.67, "r²SCAN+rVV10": 1.76, "optB88-vdW": 1.59, "RPBE": 1.66}, {"member": "NiSi₂(111)", "note": "The top moves an atom of the slab by 1.34 Å, so it doesn't simply lie on the face as that was cut. ", "rev-vdW-DF2": 2.09, "r²SCAN+rVV10": 2.31, "optB88-vdW": 1.99, "RPBE": 2.23}, {"member": "PtSi(011)", "note": "N* moves an atom of the slab by 1.58 Å, so it doesn't simply lie on the face as that was cut. The top moves an atom of the slab by 0.94 Å, so it doesn't simply lie on the face as that was cut.", "rev-vdW-DF2": 3.14, "r²SCAN+rVV10": 3.45, "optB88-vdW": 3.09, "RPBE": 3.48}, {"member": "Rh(111)", "rev-vdW-DF2": 2.06, "r²SCAN+rVV10": 2.0, "optB88-vdW": 2.27, "RPBE": 2.53}, {"member": "Rh(211)", "rev-vdW-DF2": 1.53, "r²SCAN+rVV10": 1.57, "optB88-vdW": 1.63, "RPBE": 1.66}, {"member": "RhAl(110)", "rev-vdW-DF2": 1.95, "r²SCAN+rVV10": 2.02, "optB88-vdW": 1.99, "RPBE": 2.42}, {"member": "Ru(0001)", "rev-vdW-DF2": 1.08, "r²SCAN+rVV10": 1.03, "optB88-vdW": 1.28, "RPBE": 1.54}, {"member": "Ru(10-15)", "rev-vdW-DF2": 1.45, "r²SCAN+rVV10": 1.57, "optB88-vdW": 1.5, "RPBE": 1.52}, {"member": "RuAl(100)", "rev-vdW-DF2": 2.38, "r²SCAN+rVV10": 2.59, "optB88-vdW": 2.4, "RPBE": 2.62}, {"member": "TaSi₂(10-12)", "note": "CCN* moves an atom of the slab by 0.92 Å, so it doesn't simply lie on the face as that was cut. N* moves an atom of the slab by 0.77 Å, so it doesn't simply lie on the face as that was cut.", "rev-vdW-DF2": 1.18, "r²SCAN+rVV10": 1.33, "optB88-vdW": 1.17, "RPBE": 1.23}, {"member": "tetragonal MoSi₂(112)", "note": "N* moves distant atoms of the slab by up to 0.46 Å, so its energy may include a change of the face itself. ", "rev-vdW-DF2": 1.72, "r²SCAN+rVV10": 1.86, "optB88-vdW": 1.7, "RPBE": 2.09}, {"member": "tetragonal WSi₂(112)", "rev-vdW-DF2": 1.67, "r²SCAN+rVV10": 1.77, "optB88-vdW": 1.64, "RPBE": 2.04}, {"member": "γ-TiAl(110)", "rev-vdW-DF2": 0.54, "r²SCAN+rVV10": 0.54, "optB88-vdW": 0.48, "RPBE": 0.57}, {"member": "δ-Ni₂Si(100)", "rev-vdW-DF2": 1.76, "r²SCAN+rVV10": 1.7, "optB88-vdW": 1.85, "RPBE": 2.12}, {"member": "θ-CuAl₂(001)", "rev-vdW-DF2": 1.8, "r²SCAN+rVV10": 1.83, "optB88-vdW": 1.76, "RPBE": 2.06}], "agreement": {"margin": 0.05, "all methods but RPBE": {"on_each_member's_sign": {"agree": 31, "disagree": 0}, "on_each_pair's_order": {"agree": 404, "disagree": 23, "too_close_to_tell": 38}}, "all methods": {"on_each_member's_sign": {"agree": 31, "disagree": 0}, "on_each_pair's_order": {"agree": 388, "disagree": 37, "too_close_to_tell": 40}}, "r²SCAN+rVV10 against rev-vdW-DF2": {"on_each_member's_sign": {"agree": 31, "disagree": 0}, "on_each_pair's_order": {"agree": 421, "disagree": 7, "too_close_to_tell": 37}, "mean_difference": 0.0765, "mean_absolute_difference_as_percent_of_the_mean_size": 6.1, "mean_absolute_difference_in_changes_between_members_as_percent_of_their_mean_size": 19.6}, "optB88-vdW against rev-vdW-DF2": {"on_each_member's_sign": {"agree": 31, "disagree": 0}, "on_each_pair's_order": {"agree": 425, "disagree": 5, "too_close_to_tell": 35}, "mean_difference": 0.0184, "mean_absolute_difference_as_percent_of_the_mean_size": 4.1, "mean_absolute_difference_in_changes_between_members_as_percent_of_their_mean_size": 15.1}, "RPBE against rev-vdW-DF2": {"on_each_member's_sign": {"agree": 31, "disagree": 0}, "on_each_pair's_order": {"agree": 410, "disagree": 17, "too_close_to_tell": 38}, "mean_difference": 0.254, "mean_absolute_difference_as_percent_of_the_mean_size": 15.1, "mean_absolute_difference_in_changes_between_members_as_percent_of_their_mean_size": 29.4}}}]}